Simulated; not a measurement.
{"formula": "Na3Nd2SmTe6", "space_group": "C2/m", "property": "effective masses", "method": {"name": "r²SCAN+rVV10 without spin–orbit coupling or phonons, as the bare bands' conductivity masses, averaged over each edge's carriers at 300 K", "program": "Our DFT code and BoltzTraP2 26.3.1", "known_error": "We have no test with 4f electrons in the core, and in our tests against HSE06 with spin–orbit coupling, r²SCAN's mean masses were 8% off for the electrons of 12 semiconductors and 13% off for the holes of nine, which were mostly too light."}, "notes": ["A carrier's mass is the harmonic mean over directions.", "The distance to the next band is the least at one k-point, among the states within 0.1 eV of the edge.", "Spin–orbit coupling on its heavy atoms can change the masses markedly.", "Real 4f levels, which are left out, can lie within the gap, and then take the place of a band edge.", "Coordinates of k are in the reciprocal axes of the conventional cell.", "The remaining notes are on the crystal's structure and ground state.", "Nd and Sm are calculated as trivalent, with their 4f electrons held in the core, so those moments and levels are left out. Their PAW files are pslibrary's, regenerated with an added f projector that was set by agreement with VASP.", "Sm's empty 4f level may really lie below the conduction band, and narrow the gap.", "The gap in r²SCAN+rVV10 is typically 20 to 30% too narrow, by our tests.", "With spin–orbit coupling a gap in r²SCAN+rVV10 is usually too narrow, so it needn't be nearer the real one than the gap without.", "The ground state's values with spin–orbit coupling are our DFT code's without it, plus the changes that VASP finds in r²SCAN, since our DFT code can't add it with our PAW files that hold 4f electrons in the core."], "caution": "The crystal's structure or ground state is in some doubt; see the notes after the results.", "values": {"electron_mass_mₑ": 0.44, "electron_masses_by_direction_mₑ": {"along b": 0.39, "along a": 0.39, "normal to the ab plane": 0.56}, "electron_density_of_states_mass_mₑ": 1.1, "effective_density_of_conduction_states_at_300_K_per_cm3": 3.1e+19, "conduction_bottom_at": "zone-boundary point k = (0, 1, 0)", "distance_to_the_next_conduction_band_eV": 0.28, "hole_mass_mₑ": 0.62, "hole_masses_by_direction_mₑ": {"along b": 0.48, "along a": 0.48, "normal to the ab plane": 1.4}, "hole_density_of_states_mass_mₑ": 1.1, "effective_density_of_valence_states_at_300_K_per_cm3": 3.1e+19, "valence_top_at": "Γ", "distance_to_the_next_valence_band_eV": 0.0}, "structure": {"cell": {"a": 7.792, "b": 13.493, "c": 7.876, "beta": 109.25}, "sites": [["Na", "2a", 0, 0, 0], ["Na", "4g", 0, 0.3324, 0], ["Nd", "4h", 0, 0.1666, 0.5], ["Sm", "2d", 0, 0.5, 0.5], ["Te", "4i", 0.2505, 0, 0.7421], ["Te", "8j", 0.2459, 0.3349, 0.7422]], "relaxed_in": "r²SCAN+rVV10", "starting_structure": "a calculated one from the Alexandria database"}, "ground_state": {"method": "r²SCAN+rVV10", "program": "our DFT code", "energy_above_hull_meV_per_atom": 0, "magnetic_order_without_4f_moments": "none"}, "notes_on_the_results": {"notes": ["Two bands meet at the valence top, to within 5 meV.", "The remaining notes are on the crystal's structure and ground state.", "The ground state's band edges weren't searched for again with spin–orbit coupling, so its gap with that may be too wide."]}, "run_times": {"this_property": ["Our DFT code, r²SCAN+rVV10 single point with band energies, 6 runs (12 atoms, 3×3×3 k-mesh): from 7 s (bands at 46 k-points) to 29 s (bands at 284 k-points) on 16 vCPUs, summing to 99 s.", "BoltzTraP2, band interpolation and Boltzmann transport (12 atoms, 6 bands, 808 irreducible k-points): 31 s on 4 vCPUs (AMD EPYC).", "Together these used 28 vCPU-minutes."]}}